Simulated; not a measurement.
{"formula": "AgHgCl", "space_group": "Pmn2_1", "property": "Bader charges", "method": {"name": "r²SCAN+rVV10, with Bader's analysis of the density", "program": "our DFT code", "known_error": "In our tests on over 100 crystals, our DFT code's and VASP's mean charges of an element differed by 0.01 e in the median, and by about 0.3 e at most, in perchlorates, where our DFT code's match a calculation with all the electrons."}, "notes": ["A Bader charge is not an oxidation state: in a salt it's usually smaller, and in an alloy it also counts how the atoms share the space.", "Our own script averages the atoms' charges, and gives any maximum of the density on a bond between two like atoms of a non-metal or metalloid to those atoms.", "The values leave out spin–orbit coupling.", "The remaining notes are on the crystal's structure and ground state.", "r²SCAN+rVV10 puts Cu's and Ag's filled d levels too high, so such a compound's gap is typically 1 to 2 eV too narrow, and can close."], "values": {"mean_charges_e": {"Ag": 0.47, "Hg": 0.12, "Cl": -0.59}, "mean_basin_volumes_Å3": {"Ag": 18.5, "Hg": 26.6, "Cl": 25.3}}, "structure": {"cell": {"a": 3.612, "b": 6.993, "c": 5.574}, "sites": [["Ag", "2a", 0, 0.2143, 0], ["Hg", "2a", 0, 0.5735, 0.2211], ["Cl", "2a", 0, 0.877, 0.8244]], "relaxed_in": "r²SCAN+rVV10", "starting_structure": "a calculated one from the Alexandria database"}, "ground_state": {"method": "r²SCAN+rVV10", "program": "our DFT code", "energy_above_hull_meV_per_atom": 57, "magnetic_order": "none"}, "run_times": {"this_property": ["Our DFT code, r²SCAN+rVV10 single point with Bader charges (6 atoms, 280 k-points): 24 s on 4 vCPUs (Intel Xeon)."]}}